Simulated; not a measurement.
{"formula": "C17H15BrO3", "space_group": "P-1", "property": "band gap", "method": {"name": "HSE06, without phonons or spin–orbit coupling, but for the values that name the coupling", "program": "dft", "known_error": ""}, "notes": ["Coordinates of k are in the reciprocal axes of the conventional cell."], "structure": {"cell": {"a": 7.678, "b": 9.597, "c": 9.907, "alpha": 73.7, "beta": 80.09, "gamma": 87.11}, "sites": [["C", "2i", 0.0232, 0.4324, 0.2157], ["C", "2i", 0.0229, 0.8538, 0.9107], ["C", "2i", 0.0511, 0.9351, 0.7679], ["C", "2i", 0.0971, 0.028, 0.2999], ["C", "2i", 0.145, 0.1902, 0.0164], ["C", "2i", 0.1597, 0.4951, 0.596], ["C", "2i", 0.1919, 0.2328, 0.6202], ["C", "2i", 0.1978, 0.6389, 0.5186], ["C", "2i", 0.2376, 0.3807, 0.5427], ["C", "2i", 0.2325, 0.9666, 0.6802], ["C", "2i", 0.2656, 0.0747, 0.2299], ["C", "2i", 0.289, 0.1555, 0.0878], ["C", "2i", 0.2826, 0.1135, 0.5997], ["C", "2i", 0.312, 0.6693, 0.3898], ["C", "2i", 0.3558, 0.4142, 0.4128], ["C", "2i", 0.3919, 0.5571, 0.3365], ["C", "2i", 0.4181, 0.5174, 0.8438], ["H", "2i", 0.079, 0.6333, 0.8006], ["H", "2i", 0.0777, 0.9639, 0.4105], ["H", "2i", 0.075, 0.2182, 0.702], ["H", "2i", 0.1103, 0.3628, 0.2827], ["H", "2i", 0.1, 0.4887, 0.1135], ["H", "2i", 0.1407, 0.727, 0.5597], ["H", "2i", 0.163, 0.2527, 0.9055], ["H", "2i", 0.342, 0.7805, 0.3285], ["H", "2i", 0.3274, 0.467, 0.9406], ["H", "2i", 0.3781, 0.0493, 0.2856], ["H", "2i", 0.3467, 0.5911, 0.7666], ["H", "2i", 0.4057, 0.1222, 0.5247], ["H", "2i", 0.4195, 0.1914, 0.0309], ["H", "2i", 0.4154, 0.3259, 0.373], ["H", "2i", 0.4825, 0.4198, 0.1315], ["O", "2i", 0.0531, 0.4559, 0.724], ["O", "2i", 0.3334, 0.8634, 0.6741], ["O", "2i", 0.5023, 0.5982, 0.2089], ["Br", "2i", 0.2144, 0.7988, 0.0139]], "relaxed_in": "r²SCAN+rVV10", "starting_structure": "a measured one from the Crystallography Open Database"}, "values": {"band_gap_eV": 2.55, "gap_type": "indirect, but nearly direct", "valence_top_at": "zone-boundary point k = (0.5, 0, 0)", "conduction_bottom_at": "zone-boundary point k = (0.5, 0.5, 0.5)", "least_direct_gap_eV": 2.57, "least_direct_gap_at": "zone-boundary point k = (0.5, 0.5, 0.5)", "band_gap_with_spin_orbit_eV": 2.55}, "ground_state": {"method": "r²SCAN+rVV10", "program": "dft", "energy_above_hull_meV_per_atom": 243, "band_gap_eV": 1.86, "magnetic_order": "none"}, "notes_on_the_results": {"notes": ["Spin–orbit coupling doesn't change the gap in r²SCAN on this structure, and so is taken not to change HSE06's."]}, "run_times": {"this_property": ["HSE06 single point with band energies (72 atoms, 18 k-points, bands at 6 k-points): 43 s on 32 vCPUs (Intel Xeon).", "r²SCAN single point, 2 runs (72 atoms): 12 s (18 k-points) and 74 s (60 k-points) on 16 vCPUs (Intel Xeon).", "r²SCAN single point with band energies, 2 runs (72 atoms, 18 k-points): 29 s (bands at 37 k-points) and 48 s (bands at 82 k-points) on 16 vCPUs (Intel Xeon).", "r²SCAN+SOC single point with band energies (72 atoms, 18 k-points, with a search for the band edges over many further k-points): 60 s on 16 vCPUs (Intel Xeon).", "Together these used 82 vCPU-minutes.", "Of these, the runs added for a study of the band edges with spin–orbit coupling (methods run: r²SCAN, r²SCAN+SOC) used 59 vCPU-minutes.", "A calculation may also rest on runs that weren't added for it."]}}